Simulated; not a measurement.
{"formula": "Sb2As", "space_group": "C2/m", "property": "relaxed structure and formation energy", "method": {"name": "r²SCAN+rVV10", "program": "dft"}, "notes": ["A learned potential took the relaxation's first steps, and DFT finished it. No distortion of lower symmetry was looked for, except any that an order of spins or orbitals brings, so the crystal may be unstable against one.", "The values with spin–orbit coupling rest on a further run, with no atom moved. All the others leave it out.", "The hull is built from a list of measured and predicted phases of these elements, in the same method. Most of those were relaxed by a learned potential and then loosely by DFT, which in a few left the potential's cell as it was.", "The states at the Fermi level are averaged over about 0.1 eV.", "A label such as Sb1 counts that element's sites, in the structure's order.", "The formation energy is relative to rhombohedral Sb and grey As.", "Our list of phases has no other structure of this formula, so none was compared."], "values": {"formation_energy_eV_per_atom": 0.073, "energy_above_hull_meV_per_atom": 80, "cohesive_energy_eV_per_atom": 2.81, "band_gap_eV": 0.0, "states_at_fermi_level_per_eV_per_atom": 0.41, "unenhanced_sommerfeld_coefficient_mJ_per_K2_per_mol_of_atoms": 0.96, "density_g_per_cm3": 6.67, "volume_Å3_per_atom": 26.42, "magnetic_order": "none", "formation_energy_with_spin_orbit_eV_per_atom": 0.075, "band_gap_with_spin_orbit_eV": 0.0, "states_at_fermi_level_with_spin_orbit_per_eV_per_atom": 0.41, "dimensions_of_bonding": 3, "is_polar": false, "nearest_neighbours_Å": {"Sb–As": 2.72}, "neighbours": {"Sb1": "2 As at 2.91 Å and 4 Sb (1 at 2.91, 2 at 3.04 and 1 at 3.13 Å)", "Sb2": "4 As (1 at 2.72, 2 at 2.94 and 1 at 3.33 Å) and 2 Sb at 3.04 Å [SbAs₄, with angles of 90, 91, 93 and 175°]", "As": "6 Sb (5 at 2.72 to 2.94 and 1 at 3.33 Å)"}, "lowest_mixture_of_other_formulas": [{"formula": "SbAs", "space_group": "R3m", "share_of_atoms": 0.667, "formation_energy_eV_per_atom": -0.011, "structure_is_from": "the Materials Project"}, {"formula": "Sb", "share_of_atoms": 0.333}], "energy_above_that_mixture_meV_per_atom": 80}, "structure": {"cell": {"a": 12.49, "b": 4.202, "c": 6.044, "beta": 88.3}, "sites": [["Sb", "4i", 0.0026, 0, 0.2589], ["Sb", "4i", 0.3273, 0, 0.2283], ["As", "4i", 0.3372, 0, 0.7787]], "relaxed_in": "r²SCAN+rVV10", "before_relaxation": {"source": "a calculated one from the Alexandria database", "space_group": "C2/m", "cell": {"a": 12.708, "b": 4.218, "c": 6.092, "beta": 90.39}, "sites": [["Sb", "4i", 0.0081, 0, 0.2575], ["Sb", "4i", 0.3314, 0, 0.2244], ["As", "4i", 0.3307, 0, 0.7687]]}}, "notes_on_the_results": {"notes": ["Through its 2 As, Sb1 shares an edge with 1 Sb, and corners with 8 Sb (Sb–As–Sb 88 to 175°). Through its 4 As, Sb2 shares edges with 5 Sb, and corners with 10 Sb (Sb–As–Sb 88 to 175°).", "No lower state came from starting with parallel or opposed spins."], "on_the_method": {"known_error": "On compounds with a large volume per atom in our tests, it missed measured formation enthalpies by 0.06 eV per atom and volumes by 1.7% on average. Its competing phases and elements may have used any of our builds. Put on one zero, their energies agreed within 0.13 meV per atom in nine of ten, but about one magnetic run in fifty ended in another state."}}, "run_times": {"relaxation_and_ground_state": ["The learned potential PET-MAD, first guess at the structure, which DFT may not use (6 atoms): 14 s on 4 vCPUs (AMD EPYC).", "r²SCAN+rVV10 single point, 5 runs (6 atoms): from 6 s (72 k-points, spin-polarised) to 22 s (192 k-points, spin-polarised, light settings) on 4 vCPUs (AMD EPYC), summing to 63 s.", "r²SCAN+rVV10 single point, 5 runs: from 4 s (6 atoms, 540 k-points) to 11 s (12 atoms, 96 k-points, spin-polarised, light settings) on 16 vCPUs (AMD EPYC), summing to 42 s.", "r²SCAN+rVV10 relaxation, 2 runs (6 atoms): 13 s (240 k-points, 9 steps) and 23 s (540 k-points, 10 steps) on 16 vCPUs.", "r²SCAN+rVV10 single point with band energies (6 atoms, 320 k-points, bands at 348 k-points): 9 s on 16 vCPUs (AMD EPYC).", "r²SCAN+rVV10 single point with density of states (6 atoms, 128 k-points, 1,024-point k-mesh for the density of states): 6 s on 16 vCPUs (AMD EPYC).", "r²SCAN+rVV10+SOC single point with density of states (6 atoms, 128 k-points, 1,024-point k-mesh for the density of states): 23 s on 16 vCPUs (AMD EPYC).", "Together these used 36 vCPU-minutes."]}}